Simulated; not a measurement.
{"formula": "BaMg2In4Ga", "space_group": "R-3m", "property": "plasma frequency and Fermi velocity", "method": {"name": "r²SCAN", "program": "The DFT code and BoltzTraP2 26.3.1", "known_error": "In our tests on 28 metals, its plasma frequencies missed the measured ones by 13% in the median and were mostly too high, most of all in the magnets Fe and FeSn, at 1.7 and 2.6 times the measured."}, "notes": ["BoltzTraP2 interpolated the bands from 2128 irreducible k-points. The sums over the Fermi surface are at 300 K, without spin–orbit coupling. The plasma frequency is Drude's, unscreened. All electrons are taken to have one mean free path λ, which isn't calculated. Correlations that make electrons heavier are left out."], "values": {"plasma_frequency_eV": 5.34, "rms_fermi_velocity_1e5_m_per_s": 8.51, "resistivity_times_mean_free_path_1e-16_ohm_m2": 16.1, "lowest_plasma_frequency_eV": 2.79, "highest_plasma_frequency_eV": 6.24, "resistivity_times_mean_free_path_along_best_axis_1e-16_ohm_m2": 12.4, "resistivity_times_mean_free_path_along_worst_axis_1e-16_ohm_m2": 40.3}, "structure": {"cell": {"a": 5.091, "c": 29.379}, "sites": [["Ba", "3a", 0, 0, 0], ["Mg", "6c", 0, 0, 0.2353], ["In", "6c", 0, 0, 0.1301], ["In", "6c", 0, 0, 0.4053], ["Ga", "3b", 0, 0, 0.5]], "relaxed_in": "r²SCAN", "starting_structure": "a calculated one from the Alexandria database"}, "ground_state": {"method": "r²SCAN", "program": "dft", "energy_above_hull_meV_per_atom": 144, "magnetic_order": "none"}, "notes_on_the_results": {"notes": ["The plasma frequency is 6.24 eV in the ab plane and 2.79 along c, with a root mean square of 5.34. On their own k-mesh, these sums have 0.42 states per eV and atom at the Fermi level.", "The resistivity times λ is 12.4 × 10⁻¹⁶ Ω m² in the ab plane and 40.3 along c, with a harmonic mean of 16.1."]}, "run_times": {"this_property": ["r²SCAN single point with band energies (8 atoms, 256 k-points, bands at 48 k-points): 19 s on 4 vCPUs (Intel Xeon).", "r²SCAN single point with band energies, 8 runs (8 atoms, 256 k-points): from 9 s (bands at 132 k-points) to 50 s (bands at 2,128 k-points) on 16 vCPUs (Intel Xeon), summing to 2.9 min.", "BoltzTraP2, band interpolation and Boltzmann transport, 5 runs (8 atoms, 6 bands): from 7 s (48 irreducible k-points) to 29 s (2,128 irreducible k-points) on 4 vCPUs (AMD EPYC), summing to 65 s.", "Together these used 52 vCPU-minutes."]}}